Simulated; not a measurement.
{"formula": "Sr8Mn2FeN8", "space_group": "C2/m", "property": "altermagnetism and spin splitting", "method": {"name": "r²SCAN", "program": "dft", "known_error": "Its classing of a given order agreed with a second analysis for all 137 antiferromagnets in our tests, so it is as sure as the calculated order and structure."}, "notes": ["The remaining notes are on the crystal's structure and ground state.", "r²SCAN can give a metal moments that are too large, or that the real one lacks, and can choose the wrong order."], "caution": "The crystal's structure or ground state is in some doubt; see the notes after the results.", "structure": {"cell": {"a": 18.74, "b": 5.309, "c": 7.528, "beta": 106.2}, "sites": [["Sr", "4i", 0.0963, 0, 0.4671], ["Sr", "4i", 0.1667, 0, 0.9664], ["Sr", "4i", 0.301, 0, 0.6929], ["Sr", "4i", 0.4721, 0, 0.245], ["Mn", "4i", 0.312, 0, 0.2924], ["Fe", "2a", 0, 0, 0], ["N", "4i", 0.0251, 0, 0.7824], ["N", "4i", 0.2247, 0, 0.3288], ["N", "4i", 0.3228, 0, 0.0749], ["N", "4i", 0.3924, 0, 0.4862]], "relaxed_in": "r²SCAN", "starting_structure": "a calculated one from the Materials Project"}, "values": {"is_altermagnet": false, "largest_spin_moment_within_a_sphere_μB": 2.5}, "ground_state": {"method": "r²SCAN", "program": "dft", "energy_above_hull_meV_per_atom": 0, "magnetic_order": "antiferromagnetic"}, "notes_on_the_results": {"notes": ["In the calculated order, spins are opposed in half of the Mn–Mn pairs at 5.12 Å and in none of the Fe–Fe pairs at 5.31 Å. The real crystal's pattern can be another.", "It isn't an altermagnet, since a translation takes one spin's atoms to the other's, which makes the two spins' bands the same at every k-point. None of the orders that were searched is one.", "The remaining notes are on the crystal's structure and ground state.", "Without a U, r²SCAN may turn an insulating nitride with moments into a metal: in our tests HSE06 opened a gap of over 0.3 eV in 12 of 40 such metals."]}}